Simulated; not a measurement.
{"formula": "SrPTe3", "space_group": "P2_1/c", "property": "band gap", "method": {"name": "HSE06, without phonons or spin–orbit coupling, but for the values that name the coupling", "program": "dft", "known_error": "In our tests on 150 semiconductors to which it gave 1 to 4 eV, HSE06 missed the measured gap by 0.3 eV on average, and was up to about 1 eV too narrow in ionic ones."}, "notes": ["HSE06's band edges were sought on its k-mesh, at points where the ground state's bands lie at or near their edges, and where its own levels pointed to a narrower gap. So a place that symmetry doesn't fix is usually taken from those bands, and is only rough.", "The change that spin–orbit coupling makes to the gap is from HSE06 made self-consistent with it.", "In our tests on 16 gaps under 4 eV, HSE06 with the coupling was 0.2 eV narrower than measured on average, and it can be 1 eV narrower in an ionic crystal.", "Coordinates of k are in the reciprocal axes of the conventional cell."], "values": {"band_gap_eV": 1.85, "gap_type": "indirect", "valence_top_at": "near k = (0.2, 0, 0.1)", "conduction_bottom_at": "near k = (0.33, 0.32, −0.79)", "least_direct_gap_eV": 1.96, "least_direct_gap_at": "near k = (0.3, 0.28, −0.78)", "band_gap_with_spin_orbit_eV": 1.77, "least_direct_gap_with_spin_orbit_eV": 1.91}, "structure": {"cell": {"a": 7.653, "b": 8.181, "c": 12.729, "beta": 124.59}, "sites": [["Sr", "4e", 0.2223, 0.1022, 0.2546], ["P", "4e", 0.1124, 0.6027, 0.0591], ["Te", "4e", 0.1226, 0.1913, 0.9482], ["Te", "4e", 0.2696, 0.715, 0.9503], ["Te", "4e", 0.3774, 0.0102, 0.7705]], "relaxed_in": "r²SCAN+rVV10", "starting_structure": "a calculated one from the Alexandria database"}, "ground_state": {"method": "r²SCAN+rVV10", "program": "dft", "energy_above_hull_meV_per_atom": 32, "band_gap_eV": 1.42, "band_gap_with_spin_orbit_eV": 1.36, "magnetic_order": "none"}, "run_times": {"this_property": ["HSE06 single point with band energies (20 atoms, 24 k-points, bands at 9 k-points): 60 s on 32 vCPUs (Intel Xeon).", "HSE06 single point with band energies (20 atoms, 8 k-points, bands at 4 k-points): 30 s on 16 vCPUs (AMD EPYC).", "HSE06+SOC single point with band energies (20 atoms, 8 k-points, bands at 4 k-points): 3.7 min on 32 vCPUs (Intel Xeon).", "Together these used 2.6 vCPU-hours."]}}